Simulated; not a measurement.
{"formula": "Zr3Be2B4", "space_group": "C2/m", "property": "electric field gradients and quadrupole couplings", "method": {"name": "r²SCAN", "program": "dft", "known_error": "In our tests on 74 crystals, 83 quadrupole couplings of various elements lay typically 10% from the measured ones, and within 25% four times in five, though small ones can be far off."}, "notes": ["The gradients are for atoms at rest. Vzz is the tensor's principal value of largest size. A coupling is the size of eQVzz/h, for the isotope's tabulated quadrupole moment Q (Stone, IAEA, INDC(NDS)-0833, 2021). A site's number counts its element's sites in the structure's order."], "caution": "Some of these results are doubtful; see the notes after them.", "values": {"sites": {"Zr1": {"Vzz_1e21_V_per_m2": 3.55, "asymmetry": 0.76, "isotope": "91Zr", "quadrupole_coupling_size_MHz": 15.1, "highest_NQR_line_MHz": 4.16}, "Zr2": {"Vzz_1e21_V_per_m2": 2.49, "asymmetry": 0.19, "isotope": "91Zr", "quadrupole_coupling_size_MHz": 10.6, "highest_NQR_line_MHz": 3.16}, "Be": {"Vzz_1e21_V_per_m2": 0.2, "asymmetry": 0.56, "isotope": "9Be", "quadrupole_coupling_size_MHz": 0.262, "highest_NQR_line_MHz": 0.138}, "B1": {"Vzz_1e21_V_per_m2": 0.36, "asymmetry": 0.01, "Vzz_axis": "at 87° to its shortest bond (to B)", "isotope": "11B", "quadrupole_coupling_size_MHz": 0.349, "highest_NQR_line_MHz": 0.174}, "B2": {"Vzz_1e21_V_per_m2": -0.15, "asymmetry": 0.3, "Vzz_axis": "towards a neighbouring Be", "isotope": "11B", "quadrupole_coupling_size_MHz": 0.142, "highest_NQR_line_MHz": 0.072}}}, "structure": {"cell": {"a": 9.097, "b": 3.307, "c": 6.766, "beta": 98.17}, "sites": [["Zr", "2a", 0, 0, 0], ["Zr", "4i", 0.3356, 0, 0.3311], ["Be", "4i", 0.3883, 0, 0.7223], ["B", "4i", 0.0522, 0, 0.3977], ["B", "4i", 0.2759, 0, 0.9516]], "relaxed_in": "r²SCAN", "starting_structure": "a calculated one from the Alexandria database"}, "ground_state": {"method": "r²SCAN", "program": "dft", "energy_above_hull_meV_per_atom": 12, "magnetic_order": "none"}, "notes_on_the_results": {"notes": ["By Löwdin's projections, B1's p orbital along the axis of Vzz holds 0.88 electrons, and the two across it 0.87 each on average; B2's p orbital along the axis of Vzz holds 0.87 electrons, and the two across it 0.87 each on average. These counts move charge from anions to cations, so they compare only between sites with like neighbours, and to about 0.03 electron. In our tests an imbalance of under 0.2 electron followed the gradient poorly.", "At Zr1, Zr2 and Be, a coarser mesh of k-points may change the gradient by up to a quarter, or by 0.04 × 10²¹ V/m² where it is small."]}, "run_times": {"this_property": ["r²SCAN single point with electric field gradients, 2 runs (9 atoms): 14 s (1,920 k-points) and 24 s (4,056 k-points) on 16 vCPUs (Intel Xeon).", "r²SCAN single point (9 atoms, 960 k-points): 7 s on 16 vCPUs (Intel Xeon).", "Together these used 12 vCPU-minutes."]}}